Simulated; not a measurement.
{"formula": "LaAuAl", "space_group": "P-6m2", "property": "optical response and colour of a metal", "method": {"name": "r²SCAN", "program": "dft", "known_error": "In our tests on 21 metals, its reflectance near 633 nm missed the measured one by 4 percentage points in the median, but by 19 to 28 in copper, TiN and AuAl₂, and in an earlier test by 38 in VN."}, "notes": ["The spectrum is that of independent particles, without local fields or spin–orbit coupling. The free electrons' damping isn't calculated, but taken as 0.1 eV. The transitions between bands are smeared by 0.1 eV, and their lifetimes, which would smooth peaks and dips, are left out.", "A reflectance is a flat surface's at normal incidence, and the colour is that of its mirror reflection in daylight. They and ε are means over polarisations. The film is free-standing and has that mean ε, and the sunlight is AM1.5G. The sphere is far smaller than the wavelength, and a value for a range is a mean over photon energy. The dip is the lowest clear local minimum from 390 to 750 nm, and its place is only rough.", "r²SCAN puts the filled d bands of Au too high, so any transitions from them begin too low, in a true metal by some tenths of an eV. r²SCAN misplaces the f levels of La, so the transitions from or to them are unreliable.", "The lowest plasmon is taken as the first energy at which ε₁ rises through zero with an ε₂ under 2, or under 5 if that zero is sharp. The strongest peak of energy loss can lie far higher. Over 8 eV ε₁ often grazes zero, so the plasmon can be many eV wide, and another zero could have counted. Its energy hasn't been tested against measurement."], "caution": "The crystal's structure or ground state is in some doubt; see the notes after the results.", "values": {"unscreened_plasma_energy_of_free_electrons_eV": 2.88, "least_unscreened_plasma_energy_over_polarisations_eV": 2.69, "polarisation_of_plasmon_and_onset": "none, as they are those of the mean ε", "lowest_plasmon_eV": 12.1, "interband_onset_eV": null, "reflectance_percent": {"450 nm": 47, "550 nm": 49, "633 nm": 49, "650 nm": 51}, "permittivity_at_633_nm": {"ε1": -1.4, "ε2": 13}, "dip_in_reflectance": {"wavelength_nm": 600, "reflectance_percent": 46}, "interband_ε2": {"0.5 eV": 63, "0.75 eV": 43, "1 eV": 32, "1.25 eV": 19, "1.5 eV": 27, "2 eV": 13, "3 eV": 8.2, "5 eV": 7.3}, "plasmonic_quality_−ε1/ε2_at_633_nm": 0.11, "colour_CIELAB": {"L*": 75, "a*": -4, "b*": 1, "C*": 4}, "sunlight_absorbed_by_an_opaque_piece_percent": 45, "daylight_through_a_10_nm_film_percent": 30, "width_of_hyperbolic_range_eV": 0.0, "absorption_of_a_small_sphere_in_water_um2_per_um3": {"400 to 700 nm": 22, "700 to 1350 nm": 6.1}, "mean_interband_ε2_from_800_to_2500_nm": 35}, "structure": {"cell": {"a": 4.64, "c": 7.763}, "sites": [["La", "1a", 0, 0, 0], ["La", "1b", 0, 0, 0.5], ["Au", "2h", "1/3", "2/3", 0.2449], ["Al", "2i", "2/3", "1/3", 0.2758]], "relaxed_in": "r²SCAN", "starting_structure": "a calculated one from the Alexandria database"}, "ground_state": {"method": "r²SCAN", "program": "dft", "energy_above_hull_meV_per_atom": 31, "magnetic_order": "none"}, "notes_on_the_results": {"notes": ["The free electrons' plasma energy is 2.88 eV (3.0 across c and 2.7 along c). The mean ε₁ first rises through zero at 0.44 eV, but with an ε₂ of 72 that is too damped to count as a plasmon. The lowest zero that is sharp, or has little loss, is the plasmon at 12.10 eV. By axis, the lowest plasmons are: none under 8 eV (a zero at 1.12 eV is too damped) across c and 6.00 eV (a zero at 0.38 eV is too damped) along c.", "Up to 8 eV, the mean ε₂ of the transitions between bands has a local peak of 9.9 at 4.4 eV. It is already over 1 at 0.3 eV, the lowest energy that is looked at, so no onset is given. A clear window, in which it stays under 1 just above the plasmon, is looked for only where the plasmon lies under 5 eV.", "At 633 nm, depending on the polarisation, it reflects 47% across c and 51% along c, a contrast of 3 points by the unrounded values.", "Between 0.5 and 5 eV, a small sphere of it in water absorbs with its most prominent peak at 3.24 eV, where its cross-section for each volume is 38 μm² per μm³ and ε is −0.43 + 7.1i for the polarisation that absorbs most. By 5 eV that cross-section has risen further, to 66. The sphere's plasmon needs ε₁ near −3.5 and a small ε₂.", "From 4.03 eV to 4.70 eV, ε₁ is negative for one polarisation and positive for another, and that is the widest of several such stretches. But to count as hyperbolic it has to be larger in size than ε₂ in both, and no such range is 0.05 eV wide. Within that stretch it comes nearest at 4.39 eV, where ε is 2.1 + 10i across c and −1.9 + 9.5i along c.", "The remaining notes are on the crystal's structure and ground state.", "The crystal lies 31 meV per atom above another structure of this formula, one from OQMD in space group Imm2.", "Another structure of this formula, one from the Materials Project in space group Pnma, lies 9 meV per atom below the crystal."]}, "run_times": {"this_property": ["r²SCAN single point with independent-particle optics (6 atoms, 600 k-points, 99 bands, k·p interpolation between the k-points): 91 s on 4 vCPUs (Intel Xeon)."]}}